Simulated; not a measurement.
{"formula": "KPO3", "space_group": "P2_1/c", "property": "point defect", "of": {"defect": "F on O's site", "site": ["O", "4e", 0.2727, 0.5484, 0.0278]}, "method": {"name": "r²SCAN supercell at one k-point, searched from several starting structures in PBEsol, corrected for its size, and set against HSE06's band edges", "program": "VASP 6.6.1, with our DFT code for the band edges and the permittivity, and pydefect 0.10.1 for the correction"}, "notes": ["The remaining notes are on the crystal's structure and ground state.", "The gap in r²SCAN is typically 20 to 30% too narrow, by our tests."], "caution": "Some of these results are doubtful; see the notes after them.", "values": {"host_band_gap_eV": 7.04, "stable_charges": [1, -1], "transition_levels": [{"charges": "+1/-1", "above_valence_band_eV": 4.21, "below_conduction_band_eV": 2.83}], "formation_energy_with_fermi_level_at_valence_band_top_eV": {"+1": -2.57, "0": 2.15, "-1": 5.85}, "formation_energy_with_fermi_level_in_mid_gap_eV": 0.95, "growth_for_these_energies": {"favours_the_defect": "most", "chemical_potentials_from_elements_at_0_K_eV": {"F": -3.67, "O": -3.28}, "in_equilibrium_with": ["elemental P", "solid K₂P₂O₅F₂ from the Materials Project", "solid K₂PO₃F from the Materials Project"]}}, "structure": {"cell": {"a": 7.371, "b": 11.976, "c": 11.913, "beta": 114.96}, "sites": [["K", "4e", 0.0746, 0.1425, 0.4198], ["K", "4e", 0.2282, 0.082, 0.8784], ["K", "4e", 0.3056, 0.744, 0.9002], ["P", "4e", 0.2495, 0.171, 0.1769], ["P", "4e", 0.2825, 0.5715, 0.6541], ["P", "4e", 0.3914, 0.5549, 0.1638], ["O", "4e", 0.1037, 0.2379, 0.2045], ["O", "4e", 0.1526, 0.6617, 0.6644], ["O", "4e", 0.1614, 0.045, 0.1437], ["O", "4e", 0.2727, 0.5484, 0.0278], ["O", "4e", 0.2846, 0.5737, 0.2439], ["O", "4e", 0.3175, 0.2096, 0.0824], ["O", "4e", 0.36, 0.5768, 0.5576], ["O", "4e", 0.439, 0.1505, 0.3094], ["O", "4e", 0.4678, 0.5553, 0.79]], "relaxed_in": "r²SCAN", "starting_structure": "a measured one from the Crystallography Open Database"}, "ground_state": {"method": "r²SCAN", "program": "our DFT code", "energy_above_hull_meV_per_atom": 0, "magnetic_order": "none"}, "notes_on_the_results": {"notes": ["Charges from +1 to −1 were calculated, in a supercell of 120 atoms whose images lie 11.9 Å apart. There, at one mean-value k-point, away from Γ, VASP relaxed 13 defect structures with PBEsol, and then, with r²SCAN, the best at each charge that the defect held. A relaxation stops, often at its first step in the second functional, once it is predicted to gain under 4 meV more in the first or 8 meV in the second, and that gain is counted. One that runs out of steps may have up to 50 meV left. The size correction (after Kumagai and Oba) uses a static permittivity of 4.8 to 5.5 by axis. Of three sites it is on the one that is lowest at a charge of +1, by 0.05 and 1.33 eV in PBEsol. Its other charges were started only there, and on another site its levels may differ. Of the nine sites that O has, only three were calculated.", "Aligned by the mean electrostatic potential, HSE06's valence-band top lies 0.84 eV below r²SCAN's, and its conduction-band bottom 0.29 eV above r²SCAN's, whose gap is 5.90 eV with the supercell's settings. Unless it is said below, a deep level stays put while those edges move, so its depth changes by that edge's shift.", "The level (+1/−1) takes more than one electron at once (negative U), and there the charge 0 lies 0.51 eV higher.", "At a charge of +1, it has 1 P at 1.55 Å, where O had 1 P at 1.48 Å, and lies 0.4 Å off the site. At a charge of −1, it has 4 K at 2.52 to 2.63 Å and 1 O at 2.87 Å, where O had 1 P at 1.48 Å (of which 1 P is now 3.19 Å away), and lies 1.9 Å off the site.", "F₂ and O₂ are taken as no richer than at 1000 K and 1 bar, and all else is at 0 K. With the Fermi level less than 2.57 eV above the valence-band top, or less than 1.19 eV below the conduction-band bottom, its energy is below zero, so it would form until it had pushed the Fermi level back.", "Only the nearest neighbours are listed, so longer bonds may be left out. HSE06 often makes so wide a gap too narrow, by a few tenths of an eV or, in the widest, by over 2 eV, so levels may lie further from one edge or both than is given, and one just inside the true gap may be missed. The edges' error also passes into the formation energies of charged states, and of those with a shallow or localised carrier.", "Another form of this crystal is 5 meV per atom lower, so this one may be unstable to a distortion that this supercell can't hold."], "on_the_method": {"known_error": "Twenty donors' levels were 0.15 eV from measured ones on average, but the seven deeper than 0.1 eV were 0.4 off and the worst 1.4; formation energies were 0.5 eV off for Schottky and Frenkel pairs, nearly all in halides, and a like calculation of neutral oxygen vacancies was 0.8 eV off."}}, "run_times": {"this_property": ["Our DFT code, r²SCAN single point (60 atoms, 12 k-points): 10 s on 16 vCPUs (Intel Xeon).", "Our DFT code, HSE06 single point with band energies (60 atoms, 6 k-points, bands at 1 k-point): 5.4 min on 32 vCPUs (AMD EPYC).", "Our DFT code, r²SCAN single point with band energies (60 atoms, 24 k-points, bands at 4 k-points): 31 s on 16 vCPUs (Intel Xeon).", "Our DFT code, r²SCAN DFPT Γ-point phonons, permittivity and Born charges with their ground state (60 atoms, 12 k-points, further k-points of its own for the field's response): 4.8 min on 16 vCPUs (Intel Xeon).", "pydefect, finite-size charge corrections, 12 runs: 2 to 4 s each on 4 vCPUs, summing to 31 s.", "Its runs, timed or not, include those on the perfect crystal, and any on an element, but not those behind its hull of competing phases."]}}